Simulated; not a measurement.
{"formula": "AuSeO3", "space_group": "P-1", "property": "one free layer's structure and bands, and the energy to peel it off the crystal", "method": {"name": "r²SCAN+rVV10, with HSE06 for the gap that is marked so", "program": "dft", "known_error": "In our tests its exfoliation energies lay within the wide scatter of measurements for three crystals and 35% under the one measurement for a fourth, the gaps of 11 monolayers were on average a fifth narrower than tunnelling spectra give on a substrate (which itself narrows them), and the ionisation energies of three dichalcogenides were within 0.15 eV of the usual values on a substrate, so that with the narrow gaps their affinities came out 0.4 to 0.6 eV too large, while wide-gap BN's ionisation energy was 1.5 eV too small. Those tests were all without HSE06."}, "notes": ["Here k is in the reciprocal vectors of the layer's cell.", "The layer's other figures leave out spin–orbit coupling.", "The shortest contact between the crystal's layers is Se–O.", "The layer was relaxed with about 14 Å of vacuum between its images, keeping its symmetry, and wasn't tested for distortions or unstable vibrations. Its cell is converged to about 0.3% by its stress, with any steps made between relaxations in fixed cells.", "The space group and the ground state are the bulk crystal's, as are the sizes of the errors in the later notes, though their warnings about the method hold for the layer too."], "caution": "Some of these results are doubtful; see the notes after them.", "structure": {"free_layer": {"layer_group_in_its_standard_setting": "p-1", "cell": {"a": 4.796, "b": 5.698, "gamma": 111.65}, "columns": ["element", "x", "y", "height_Å"], "atoms": [["Au", 0.0, 0.0, 0.0], ["Au", 0.5, 0.5, 0.0], ["Se", 0.9833, 0.4211, -2.232], ["Se", 0.0167, 0.5789, 2.232], ["O", 0.957, 0.1262, -1.853], ["O", 0.6458, 0.4426, -1.8], ["O", 0.2165, 0.6173, -1.046], ["O", 0.7835, 0.3827, 1.046], ["O", 0.3542, 0.5574, 1.8], ["O", 0.043, 0.8738, 1.853]], "relaxed_in": "r²SCAN+rVV10"}, "bulk_crystal": {"cell": {"a": 4.79, "b": 5.74, "c": 6.713, "alpha": 106.17, "beta": 94.4, "gamma": 111.46}, "sites": [["Au", "1a", 0, 0, 0], ["Au", "1e", 0.5, 0.5, 0], ["Se", "2i", 0.1206, 0.7297, 0.3563], ["O", "2i", 0.1236, 0.9951, 0.2928], ["O", "2i", 0.168, 0.5441, 0.8304], ["O", "2i", 0.4398, 0.6863, 0.2819]], "relaxed_in": "r²SCAN+rVV10", "starting_structure": "a calculated one from the Alexandria database"}}, "values": {"exfoliation_energy_meV_per_Å2": 20.5, "exfoliation_energy_meV_per_atom": 52, "layer_band_gap_eV": 0.47, "layer_gap_is_direct": false, "layer_least_direct_gap_eV": 0.83, "layer_valence_top_at": "k = (0.5, −0.5)", "layer_conduction_bottom_at": "k = (0, 0.5)", "layer_band_gap_hse06_eV": 1.31, "layer_band_gap_with_spin_orbit_eV": 0.42, "layer_ionisation_energy_eV": 5.03, "layer_electron_affinity_eV": 4.56, "layer_magnetic_order": "none", "layer_thickness_between_outermost_nuclei_Å": 4.46, "layer_strain_when_freed_percent": {"least": -0.9, "greatest": 0.1}, "layer_spacing_in_the_crystal_Å": 6.32, "shortest_contact_between_layers_Å": 3.02}, "ground_state": {"method": "r²SCAN+rVV10", "program": "dft", "energy_above_hull_meV_per_atom": 68, "magnetic_order": "none"}, "notes_on_the_results": {"notes": ["Where the edges lie is less sure than the gap, since other valleys may come close.", "In HSE06, by the DFT code, at the same positions and without spin–orbit coupling, the layer's gap is 1.31 eV, indirect by 0.36 eV. The crystal's gap in HSE06 is 1.33 eV.", "In the DFT code's r²SCAN+rVV10, the layer's gap is 0.42 eV with spin–orbit coupling and 0.47 eV without.", "The remaining notes are on the crystal's structure and ground state.", "Another structure of this formula, one from Alexandria in space group P-1 too but with its atoms arranged differently, lies 35 meV per atom below the crystal.", "In r²SCAN+rVV10, a gap as narrow as this crystal's is often half the real one, or less."]}, "run_times": {"this_property": ["r²SCAN+rVV10 single point, 6 runs (10 atoms, 252 k-points): 9 to 12 s each on 16 vCPUs (AMD EPYC), summing to 65 s.", "r²SCAN+rVV10 single point, 3 runs (10 atoms): from 16 s to 21 s (both of those: 42 k-points, cell with vacuum) on 4 vCPUs (AMD EPYC), summing to 55 s.", "r²SCAN+rVV10 relaxation in a fixed cell, 5 runs (10 atoms, 42 k-points, cell with vacuum): from 10 s (6 steps) to 13 s (5 steps) on 16 vCPUs (AMD EPYC), summing to 62 s.", "r²SCAN+rVV10 single point with band energies, 6 runs (10 atoms, 42 k-points, cell with vacuum): from 8 s (bands at 43 k-points) to 18 s (bands at 167 k-points) on 16 vCPUs (AMD EPYC), summing to 70 s.", "HSE06 single point with band energies (10 atoms, 36 k-points, bands at 2 k-points): 22 s on 32 vCPUs (AMD EPYC).", "HSE06 single point with band energies (10 atoms, 120 k-points, bands at 4 k-points): 29 s on 16 vCPUs (AMD EPYC).", "r²SCAN+rVV10+SOC single point with band energies (10 atoms, 36 k-points, bands at 14 k-points): 19 s on 16 vCPUs (AMD EPYC).", "Together these used 81 vCPU-minutes."]}}